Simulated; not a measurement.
{"formula": "Zn2MnTeO6", "space_group": "C2/c", "property": "lattice thermal conductivity", "of": {"temperature_K": 300}, "method": {"name": "the phonons' Boltzmann equation with three-phonon, four-phonon and isotope scattering but none by spins, and wave-like tunnelling between branches, on forces from r²SCAN+U", "program": "The DFT code, phono3py 4.13 and FourPhonon 1.3, with our own scripts for the force constants", "known_error": "In our test of r²SCAN near 300 K on 44 crystals that are bonded in three dimensions, it lay typically 13% above single crystals' measured values and 50% above polycrystals', and one in ten was off by a factor of 2. None of those was a metal or a magnet, or held hydrogen."}, "notes": ["The crystal is taken as perfectly ordered, and any mixing of its elements on one kind of site, as in a solid solution, would usually lower the conductivity, and greatly if their masses differ widely.", "The conductivity is a mean over directions, for the perfect lattice as it is at 0 K, whether or not that survives to this temperature.", "The force constants were fitted to the forces in 70 randomly displaced supercells, with Born charges found by perturbation theory with PBEsol+U, on the crystal as relaxed in that, with a U of 3.9 eV on Mn.", "The forces are those of the antiferromagnetic state that was calculated, at 0 K. Heat that the spins carry is left out, and so is their scattering of phonons. That scattering would lower the lattice's part, above all where the spins are disordered. In our test at 300 K, MnF₂, MnO and MnTe, and NiO and Fe₂O₃ with a U, came out at 0.7 to 1.4 times their measured conductivities, but Cr₂O₃ at 3.4 times.", "The strongest bonds set the cubic forces' share, which says little of a loosely held atom.", "The carriers' medians are weighted by the heat that each mode carries, and that of the free path needn't be the product of the other two. These medians follow whichever modes still carry the heat, so more scattering can raise them.", "Branches are counted from the lowest at each wavevector.", "The phonons' mesh has 350 wavevectors, and a listed mode's share of the heat is that of all its equivalent wavevectors together. The modes nearest Γ also stand for the longer waves that the mesh misses, so their shares, and those of the lowest frequencies, depend on the mesh.", "Tunnelling between branches is in the conductivity, and is left out of the shares of the heat and of the medians.", "The heat capacity and the diffusivity too are the vibrations' alone.", "Wavevectors q are in the reciprocal axes of the conventional cell.", "The values leave out spin–orbit coupling.", "The remaining notes are on the crystal's structure and ground state.", "In our tests on oxides of divalent Mn or Ni, the gap in r²SCAN with a U was mostly too narrow, by up to 1.8 eV.", "r²SCAN+U can choose the wrong magnetic order, or give one to a crystal that really has none."], "structure": {"cell": {"a": 9.602, "b": 9.184, "c": 5.418, "beta": 97.12}, "sites": [["Zn", "8f", 0.1822, 0.097, 0.2984], ["Mn", "4e", 0, 0.4146, 0.25], ["Te", "4e", 0, 0.768, 0.25], ["O", "8f", 0.1032, 0.2461, 0.0734], ["O", "8f", 0.1126, 0.3931, 0.6337], ["O", "8f", 0.1264, 0.0906, 0.6381]], "relaxed_in": "r²SCAN+U (U = 1.7 eV on Mn)", "starting_structure": "a calculated one from the Alexandria database"}, "values": {"conductivity_W_per_m_K": 9.0, "conductivity_by_axis_W_per_m_K": {"a": 7.3, "b": 9.4, "c": 10}, "principal_conductivities_W_per_m_K": [7.0, 9.4, 10], "isotopically_pure_conductivity_W_per_m_K": 9.0, "conductivity_in_100_nm_grains_W_per_m_K": 4.5, "conductivity_by_axis_within_one_100_nm_grain_W_per_m_K": {"a": 3.2, "b": 4.7, "c": 5.7}, "frequency_below_which_heat_is_carried_in_100_nm_grains_cm-1": {"50%": 67, "90%": 171}, "percent_of_heat_by_the_lowest_three_branches_in_100_nm_grains": 69, "lattice_thermal_diffusivity_mm2_per_s": 3.3, "isochoric_heat_capacity_MJ_per_m3_K": 2.68, "heat_carriers": {"median_free_path_nm": 100, "median_speed_km_per_s": 2.9, "median_lifetime_ps": 26, "percent_of_heat_capacity_that_carries_half_the_heat": 0.46}, "frequency_below_which_heat_is_carried_cm-1": {"50%": 51, "90%": 113}, "percent_of_heat_by_frequency_cm-1": {"0 to 20": 6, "20 to 40": 24, "40 to 60": 32, "60 to 80": 19, "80 to 100": 6, "100 to 120": 4, "120 to 140": 2, "140 to 160": 1, "160 to 180": 1, "over 180": 4}, "percent_of_heat_by_branch": {"1": 28, "2": 34, "3": 21, "4": 3, "5": 1, "6": 3, "7 to 60": 10}, "modes_that_carry_the_most_heat": [{"branch": 3, "at": "q = (1/5, 0, 0)", "equivalent_wavevectors": 2, "frequency_cm-1": 41, "speed_km_per_s": 5.7, "lifetime_ps": 64, "percent_of_heat": 3.8}, {"branch": 2, "at": "q = (0, 1/5, 0)", "equivalent_wavevectors": 2, "frequency_cm-1": 24, "speed_km_per_s": 3.3, "lifetime_ps": 170, "percent_of_heat": 3.6}, {"branch": 3, "at": "q = (0, 1/5, 0)", "equivalent_wavevectors": 2, "frequency_cm-1": 47, "speed_km_per_s": 6.4, "lifetime_ps": 42, "percent_of_heat": 3.4}, {"branch": 2, "at": "q = (1/5, 1/5, 0)", "equivalent_wavevectors": 4, "frequency_cm-1": 32, "speed_km_per_s": 3.2, "lifetime_ps": 85, "percent_of_heat": 3.0}, {"branch": 1, "at": "q = (1/5, 1/5, 0)", "equivalent_wavevectors": 4, "frequency_cm-1": 29, "speed_km_per_s": 3.1, "lifetime_ps": 87, "percent_of_heat": 2.8}, {"branch": 2, "at": "q = (1/5, 0, 0)", "equivalent_wavevectors": 2, "frequency_cm-1": 18, "speed_km_per_s": 2.6, "lifetime_ps": 230, "percent_of_heat": 2.8}, {"branch": 2, "at": "q = (0, 0, 1/7)", "equivalent_wavevectors": 2, "frequency_cm-1": 30, "speed_km_per_s": 3.3, "lifetime_ps": 100, "percent_of_heat": 2.7}, {"branch": 3, "at": "q = (1/5, 1/5, 0)", "equivalent_wavevectors": 4, "frequency_cm-1": 58, "speed_km_per_s": 5.4, "lifetime_ps": 26, "percent_of_heat": 2.6}], "heat_capacity_weighted_anharmonic_linewidth_percent_of_frequency": 1.9, "cubic_forces_at_classical_thermal_displacements_percent_of_harmonic": 16, "four_phonon_percent_of_heat_carrying_phonons_scattering": 6, "tunnelling_percent_of_conductivity": 4}, "ground_state": {"method": "r²SCAN+U", "program": "dft", "energy_above_hull_meV_per_atom": 13, "magnetic_order": "antiferromagnetic"}, "notes_on_the_results": {"notes": ["The direction of the lowest principal value lies 10° from the normal to b and c.", "The conductivity would be 6% higher without four-phonon scattering, and unchanged in the relaxation-time approximation.", "Our own correction for the longest sound waves, which phono3py's mesh samples poorly, gives 19% of the conductivity.", "The grains' walls are taken to scatter every phonon. The conductivity in grains includes 0.36 W/(m K) of tunnelling, which was calculated again with the walls' scattering added to the modes' widths. The values by axis within one grain include tunnelling.", "Tunnelling isn't calculated again for the mean values without four-phonon scattering and with one isotope of each element, but is held at 0.35 W/(m K).", "By the fitted force constants, the lowest optical mode at Γ is 84 cm⁻¹, with 43% of its kinetic energy on Zn, 24% on Mn, 22% on Te and 10% on O; and the lowest mode of the waves that double the cell, at the zone-boundary point q = (1, 0, 0), is 59 cm⁻¹, moving the atoms mostly along c, with 32% of its kinetic energy on Te, 32% on Zn, 21% on O and 15% on Mn. A mode can be low because its atoms are heavy, so these shares needn't show which atom is held most loosely.", "A separate calculation of its harmonic spectrum, by frozen waves, found no imaginary mode at its own wavevectors."]}, "run_times": {"this_property": ["Drawing of randomly displaced supercells: 2 s on 4 vCPUs (AMD EPYC).", "r²SCAN+U single point, 74 runs (spin-polarised): from 16 s (60 atoms, 2×2×2 k-mesh) to 71 s (100 atoms, 9 k-points) on 16 vCPUs (AMD EPYC), summing to 44 min.", "PBEsol+U single point (20 atoms, 48 k-points, spin-polarised): 17 s on 4 vCPUs (AMD EPYC).", "PBEsol+U single point, 2 runs (20 atoms, spin-polarised): 22 s (160 k-points) and 27 s (192 k-points) on 16 vCPUs (AMD EPYC).", "PBEsol+U relaxation (20 atoms, 90 k-points, spin-polarised, 5 steps): 22 s on 16 vCPUs (AMD EPYC).", "PBEsol+U single point with band energies, 2 runs (20 atoms, 160 k-points, spin-polarised): 20 s (bands at 10 k-points) and 52 s (bands at 162 k-points) on 16 vCPUs (AMD EPYC).", "PBEsol+U DFPT permittivity and Born charges with their ground state (20 atoms, 160 k-points, further k-points of its own for the field's response, spin-polarised): 2.9 min on 16 vCPUs (AMD EPYC).", "phono3py and FourPhonon, phonon Boltzmann transport with three-phonon scattering and randomly sampled four-phonon processes, after a fit of force constants to given forces (20 atoms, 350 three-phonon q-points): 5.0 min on 16 vCPUs (AMD EPYC).", "Together these used 14 vCPU-hours."]}}